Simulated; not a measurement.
{"formula": "HfAs8O18", "space_group": "C2/c", "property": "point defect", "of": {"defect": "O vacancy", "site": ["O", "8f", 0.0458, 0.4593, 0.1542]}, "method": {"name": "DD-RSH-CAM supercell at one k-point, with the atoms held where r²SCAN left them after a search in PBEsol, and corrected for its size", "program": "VASP 6.6.1, with our DFT code for the band gap and the permittivities, and pydefect 0.10.1 for the correction", "known_error": "Seven anion vacancies' levels were 0.2 eV from measured ones on average."}, "notes": ["Only the nearest neighbours are listed, so longer bonds may be left out.", "The remaining notes are on the crystal's structure and ground state.", "The gap in r²SCAN is typically 20 to 30% too narrow, by our tests."], "caution": "Some of these results are doubtful; see the notes after them.", "values": {"host_band_gap_eV": 6.82, "stable_charges": null, "transition_levels": [{"charges": "+2/0", "above_valence_band_eV": 2.34, "below_conduction_band_eV": 4.48}, {"charges": "0/-2", "above_valence_band_eV": null, "below_conduction_band_eV": null}]}, "structure": {"cell": {"a": 17.928, "b": 4.88, "c": 17.132, "beta": 98.29}, "sites": [["Hf", "4e", 0, 0.2089, 0.25], ["As", "8f", 0.0029, 0.284, 0.6007], ["As", "8f", 0.125, 0.3014, 0.4823], ["As", "8f", 0.1425, 0.2919, 0.7741], ["As", "8f", 0.1953, 0.3327, 0.1364], ["O", "8f", 0.0355, 0.0245, 0.8559], ["O", "8f", 0.0458, 0.4593, 0.1542], ["O", "8f", 0.0672, 0.1385, 0.5476], ["O", "8f", 0.0687, 0.3878, 0.9718], ["O", "8f", 0.0898, 0.4639, 0.3072], ["O", "8f", 0.0984, 0.0259, 0.7276], ["O", "8f", 0.1955, 0.4354, 0.5558], ["O", "8f", 0.2021, 0.1931, 0.8572], ["O", "8f", 0.206, 0.4108, 0.7153]], "relaxed_in": "r²SCAN", "starting_structure": "a guess, made by putting other elements into another crystal's structure, and relaxing or resizing it with learned potentials"}, "ground_state": {"method": "r²SCAN", "program": "our DFT code", "energy_above_hull_meV_per_atom": 0, "magnetic_order": "none"}, "notes_on_the_results": {"notes": ["From another starting structure this defect rearranged the whole cell, so a lower form exists, its energies are upper limits, and its levels may be wrong.", "Charges from +2 to −2 were calculated, in a supercell of 108 atoms whose images lie 9.3 Å apart. There, at one mean-value k-point, away from Γ, VASP relaxed twelve defect structures with PBEsol, and then, with r²SCAN, the best at each charge that the defect held. A relaxation stops, often at its first step in the second functional, once it is predicted to gain under 4 meV more in the first or 8 meV in the second, and that gain is counted. One that runs out of steps may have up to 50 meV left. The size correction (after Kumagai and Oba) uses a static permittivity of 8.6 to 10.4 by axis. Of three sites it is on the one that is lowest at a charge of 0, by 0.56 and 1.48 eV in PBEsol. Its other charges were started only there, and on another site its levels may differ. Of the nine sites that O has, only three were calculated.", "VASP then ran DD-RSH-CAM on five of the defect's structures and on the perfect cell, with the atoms held. Those are the states that were stable in r²SCAN or might become so, and the hybrid hasn't tested any other charge. The valence-band top is the perfect cell's highest level, moved by r²SCAN's step from its k-point to the true top, and the gap of 6.8 eV is DD-RSH-CAM's by our DFT code. These values leave out spin–orbit coupling, which hardly changes the ground state's gap. DD-RSH-CAM's share of exact exchange falls from 100% at short range to 28% at long range, which is the inverse of the crystal's electronic permittivity, and is half way between at 0.4 Å. Where a band edge is made of d levels whose shell isn't full, DD-RSH-CAM's gap can be far too wide: by 1 to 3 eV in the monoxides from MnO to NiO (Liu et al., 2020, J. Phys.: Condens. Matter 32, 015502). In our tests it is 0.7 eV too wide in TiO₂, whose shell is empty, and in LiCoO₂, whose cobalt has no moment, it is 6.5 eV where HSE06 gives 4.2.", "The study in r²SCAN has these doubts. At a charge of −2, but for the move of the conduction-band bottom to HSE06's, electrons are bound hardly more deeply than in the perfect crystal, if at all, and may lie on the host. So that charge isn't counted. A separate search, for the crystal's doping limits, found this defect lower, with a formation energy at the valence-band top of 14.85 eV at a charge of −4, though perhaps on another site. So a stable charge or a level may be missing or wrong here. Whether a charge more negative than 0 is stable isn't known, since that turns on an energy that this method can't give. The hybrid ran only on its structures, so a level beside a charge of −2 isn't settled here either.", "As the Fermi level rises through the gap, the defect's charge seems to go from +2 to 0, then −2. (+2/0) lies 2.34 eV above the valence-band top and 4.48 eV below the conduction-band bottom. It takes more than one electron at once (negative U), and there the charge +1 lies 0.37 eV higher. (0/−2) isn't settled, and came out 4.68 eV above the valence-band top and 2.15 eV below the conduction-band bottom. It takes more than one electron at once (negative U), and there the charge −1 lies 0.86 eV higher.", "Counting from the valence-band top, the study from r²SCAN's energies, in HSE06's gap of 5.1 eV, has (+2/0) at 1.21 eV; (0/−2) at 3.26 eV. That puts (+2/0) 3.94 eV and (0/−2) 1.89 eV below HSE06's conduction-band bottom. Not all of that study's levels are settled.", "At a charge of 0, its nearest As (at first 1.67 Å away) moves about 0.1 Å inwards. At a charge of −2, its nearest As (at first 1.67 Å away) moves about 0.15 Å inwards, and 4 atoms have between them formed 2 As–O bonds of 1.78 to 2.09 Å. At a charge of +2, one O atom nearby moves 1.6 Å, to lie between two empty sites, and then has 2 As at 1.70 to 1.95 Å, and 4 atoms have between them formed 2 As–O bonds of 1.78 to 2.12 Å.", "At a charge of −2, DD-RSH-CAM leaves a force of 1.8 eV/Å, net of any in the perfect cell, on an atom, so that state might gain up to some tenths of an eV by relaxing.", "The remark that a lower form exists rests on a run at a charge of +4, beyond the charges that were calculated here. So a further charge may be stable, but that doesn't show a lower form at any of these."]}, "run_times": {"this_property": ["Our DFT code, r²SCAN DFPT permittivity and Born charges with their ground state (54 atoms, 15 k-points, further k-points of its own for the field's response): 96 s on 16 vCPUs (Intel Xeon).", "Our DFT code, RPA@r²SCAN dielectric matrix at one q-point with its ground state (54 atoms, 3 k-points, 3,094 empty bands, 100 eV screening cutoff): 8.6 min on 16 vCPUs (Intel Xeon).", "Our DFT code, DD-RSH-CAM single point (54 atoms, 15 k-points): 5.9 min on 32 vCPUs (Intel Xeon).", "Our DFT code, DD-RSH-CAM's screened stand-in single point with band energies (54 atoms, 15 k-points, bands at 5 k-points): 11 min on 32 vCPUs (Intel Xeon).", "Our DFT code, HSE06 single point with band energies (54 atoms, 15 k-points, bands at 5 k-points): 4.8 min on 32 vCPUs (AMD EPYC).", "Our DFT code, r²SCAN single point with band energies (54 atoms, 36 k-points, bands at 4 k-points): 12 s on 16 vCPUs (AMD EPYC).", "Our DFT code, r²SCAN DFPT Γ-point phonons, permittivity and Born charges with their ground state (54 atoms, 15 k-points, further k-points of its own for the field's response): 7.5 min on 16 vCPUs (Intel Xeon).", "pydefect, finite-size charge corrections, 16 runs: 2 to 3 s each on 4 vCPUs, summing to 36 s.", "Its runs, timed or not, include those on the perfect crystal, and the semilocal search for the defect's structures."]}}